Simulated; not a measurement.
{"material": "amorphous As₄₇Ge₁₃Se₄₀", "family": "selector and phase-change alloys", "design": {"base": "As", "second": "Ge", "second_percent": 13, "third": "Se", "third_percent": 40, "fourth": null, "fourth_percent": 0}, "nominal_atomic_percent": {"As": 47.0, "Ge": 13.0, "Se": 40.0}, "method": "One cell of this glass, which learned potentials quenched from the melt and DFT then relaxed. One cell's values scatter about the glass's. The melts were cooled under a load, which was chosen to bring six trial glasses near their measured densities. So fast a quench leaves more disorder than a real glass has, and the composition may really crystallise or unmix. VASP then calculated the cells in r²SCAN+rVV10 at one k-point, without spin. A learned potential proposes how the ions follow a strain or a field, and directions in which it slides are pinned. That can leave one cell's modulus a fifth too high. The moduli are Voigt's averages, an upper bound. Neighbours are counted within 0.4 Å of the sum of their covalent radii but not across four-membered rings, and their means are over the atoms. The mean bond length averages each kind of bond's median. The formation energy is from the elements' crystals and molecules, with no correction. The electrons' responses are plain r²SCAN's. The spectrum is of independent electrons on a finer mesh, with the empty bands raised by HSE06's shift. Tauc's line is fitted where α is 100,000 to 400,000 per cm. The index is at 1550 nm, from that spectrum alone. The index leaves out the defects' absorption, below the Tauc gap or under 0.25 eV in r²SCAN. A nearly gapless cell's index can be a fifth from the others'.", "check_against_measurements": {"summary": "Against measurements on chalcogenide films and glasses, this method's mean error, and its root-mean-square error in a change, were: density 3% low and 4% (32 cases, and 1 with no value); Young's modulus 14% low and 20% (32 cases); index 7% high and 11% (18 cases); dielectric constant κ 4% high and 24% (8 cases, and 2 with no value); Tauc gap 22% low and 29% (27 cases). Over amorphous materials of all sorts, they were 1% high and 2% for 50 bond lengths, and 1% high and 13% for 53 coordination numbers. Between like materials the Tauc gap did no better than predicting no change. There were too few cases to judge dielectric constant κ. No formation energy or thermal conductivity was compared.", "properties": {"density": {"bar": "met", "least_change_taken_as_resolved": "10%"}, "Young's modulus": {"bar": "missed, with an error in a change of 20%, against a bar of 13% and 44% for predicting no change", "least_change_taken_as_resolved": "22%"}, "refractive index": {"bar": "missed, with an error in a change of 11%, against a bar of 3.5% and 22% for predicting no change", "least_change_taken_as_resolved": "13%"}, "mean bond length": {"bar": "missed, with an error in a change of 2.7% among films, against a bar of 2% and 22% for predicting no change", "least_change_taken_as_resolved": "4%"}, "mean coordination number": {"bar": "missed, with an error in a change of 13% (15% among films), against a bar of 10% and 69% for predicting no change", "least_change_taken_as_resolved": "17%"}}, "failed": {"Tauc gap, between like materials": "an error in a change of 29%, against a bar of 9% and 24% for predicting no change"}}, "atoms_in_the_cell": {"As": 46, "Ge": 13, "Se": 39}, "density_g_per_cm3": 4.467, "youngs_modulus_gpa": 18.995, "mean_coordination": 2.735, "mean_bond_length_angstrom": 2.442, "formation_energy_ev_per_atom": -0.039, "static_dielectric_constant": 11.453, "refractive_index": 3.008, "tauc_gap_ev": 1.359, "bulk_modulus_gpa": 15.087, "shear_modulus_gpa": 7.361, "electronic_dielectric_constant": 8.79, "hse06_gap_between_levels_at_gamma_ev": 1.136, "failures": [], "structure_from_the_learned_potential": {"cubic_cell_side_angstrom": 14.024, "positions_angstrom": {"As": [[1.163, 0.001, 3.684], [9.759, 7.905, 0.438], [11.694, 0.7, 12.698], [13.458, 12.008, 1.089], [8.401, 4.959, 8.573], [3.843, 8.962, 8.296], [8.673, 2.266, 13.754], [8.321, 6.229, 1.504], [0.928, 11.992, 10.751], [5.903, 7.999, 12.924], [11.178, 3.921, 10.162], [13.17, 8.406, 0.787], [9.351, 13.965, 13.046], [12.146, 12.812, 5.256], [0.64, 10.028, 9.19], [10.982, 3.012, 13.314], [0.928, 7.343, 2.086], [6.376, 5.812, 0.041], [8.466, 12.267, 7.836], [13.424, 7.932, 5.525], [3.536, 2.895, 3.818], [5.675, 7.344, 8.708], [12.668, 11.221, 3.363], [7.109, 11.652, 11.25], [0.316, 3.347, 12.553], [7.74, 3.578, 11.898], [12.53, 6.17, 13.928], [4.742, 5.095, 9.018], [2.167, 9.476, 2.611], [0.212, 2.302, 3.833], [10.564, 9.874, 3.047], [6.061, 11.355, 2.182], [11.799, 3.609, 1.548], [8.326, 13.812, 10.806], [0.425, 13.357, 5.931], [11.906, 2.799, 8.081], [13.34, 4.769, 7.356], [6.712, 10.95, 8.957], [4.433, 5.684, 5.314], [2.563, 8.952, 10.408], [8.92, 2.856, 9.853], [13.72, 2.128, 1.47], [0.568, 5.862, 12.587], [4.927, 12.45, 8.071], [8.48, 4.957, 4.755], [3.375, 0.543, 4.662]], "Ge": [[0.794, 3.07, 10.182], [12.33, 0.172, 0.99], [13.517, 10.458, 12.066], [10.624, 2.172, 3.096], [3.862, 3.13, 11.614], [0.449, 9.864, 4.369], [11.033, 8.022, 4.767], [7.263, 0.012, 6.223], [5.251, 7.97, 2.431], [7.977, 9.231, 13.455], [9.735, 10.608, 6.539], [4.685, 0.152, 2.627], [3.004, 5.489, 7.287]], "Se": [[7.582, 8.099, 2.895], [8.897, 10.039, 11.423], [5.835, 12.001, 5.883], [10.739, 5.741, 4.131], [12.708, 9.117, 10.306], [10.352, 13.984, 2.314], [8.404, 2.897, 3.485], [4.485, 9.088, 0.464], [2.016, 7.657, 7.408], [3.861, 8.825, 4.167], [1.452, 3.769, 6.667], [6.931, 13.516, 2.925], [4.974, 5.682, 1.98], [13.506, 1.405, 9.144], [11.771, 11.193, 13.557], [5.917, 1.985, 11.915], [6.155, 6.999, 6.365], [10.568, 5.968, 9.052], [2.917, 2.147, 9.691], [8.849, 3.578, 6.688], [4.098, 12.414, 1.154], [4.809, 2.357, 1.81], [2.43, 2.686, 13.468], [0.256, 6.196, 4.07], [9.589, 8.254, 6.672], [5.209, 3.395, 5.49], [1.606, 11.247, 5.91], [10.727, 6.907, 12.498], [10.11, 12.922, 9.443], [3.082, 11.146, 11.365], [1.829, 5.624, 0.683], [5.916, 0.599, 8.222], [9.095, 11.205, 4.329], [3.863, 5.481, 11.214], [12.116, 2.138, 4.99], [0.17, 5.291, 9.527], [7.843, 11.328, 0.576], [0.97, 9.161, 13.43], [12.084, 10.988, 6.812]]}}, "structure_relaxed_by_dft": {"cubic_cell_side_angstrom": 14.056, "positions_angstrom": {"As": [[1.158, 0.046, 3.594], [9.913, 7.885, 0.546], [11.679, 0.74, 12.671], [13.476, 12.077, 1.108], [8.4, 5.072, 8.659], [3.799, 8.924, 8.318], [8.601, 2.19, 13.805], [8.398, 6.273, 1.628], [0.755, 11.949, 10.742], [6.006, 8.012, 13.009], [11.217, 3.938, 10.13], [13.521, 8.199, 1.045], [9.363, 13.963, 13.069], [12.133, 12.893, 5.228], [0.595, 9.924, 9.25], [10.889, 3.026, 13.316], [1.319, 7.069, 2.271], [6.472, 5.832, 0.116], [8.466, 12.394, 7.801], [13.348, 8.099, 5.721], [3.557, 2.976, 3.722], [5.628, 7.277, 8.744], [12.702, 11.274, 3.378], [7.135, 11.586, 11.241], [0.293, 3.331, 12.453], [7.661, 3.543, 11.952], [12.88, 6.083, 14.03], [4.776, 5.006, 9.012], [2.101, 9.394, 2.732], [0.217, 2.359, 3.724], [10.609, 9.905, 3.068], [6.163, 11.37, 2.187], [11.736, 3.705, 1.527], [8.305, 13.798, 10.824], [0.397, 13.504, 5.859], [11.856, 2.766, 8.021], [13.384, 4.683, 7.212], [6.764, 10.963, 8.914], [4.419, 5.714, 5.339], [2.576, 8.972, 10.511], [8.884, 2.92, 9.844], [13.661, 2.237, 1.373], [0.7, 5.898, 12.385], [4.89, 12.476, 8.161], [8.454, 5.017, 4.771], [3.366, 0.64, 4.606]], "Ge": [[0.746, 2.985, 10.097], [12.31, 0.209, 0.95], [13.522, 10.398, 12.212], [10.649, 2.21, 3.124], [3.786, 3.077, 11.619], [0.435, 9.913, 4.478], [11.018, 8.09, 4.882], [7.086, 0.14, 6.259], [5.268, 8.021, 2.49], [8.12, 9.217, 13.531], [9.751, 10.732, 6.552], [4.758, 0.165, 2.629], [2.991, 5.416, 7.327]], "Se": [[7.6, 8.148, 2.991], [8.972, 10.018, 11.442], [5.719, 12.15, 5.902], [10.777, 5.756, 4.33], [12.712, 9.07, 10.399], [10.337, 0.004, 2.288], [8.43, 2.888, 3.589], [4.607, 9.16, 0.486], [1.974, 7.594, 7.483], [3.94, 8.893, 4.249], [1.475, 3.668, 6.59], [6.991, 13.535, 3.02], [4.972, 5.736, 1.958], [13.448, 1.336, 9.047], [11.767, 11.169, 13.684], [5.861, 1.932, 11.912], [6.158, 7.017, 6.39], [10.624, 6.01, 9.048], [2.914, 2.164, 9.603], [8.711, 3.658, 6.754], [4.189, 12.438, 1.19], [4.814, 2.336, 1.732], [2.297, 2.478, 13.382], [0.114, 6.359, 4.309], [9.518, 8.399, 6.736], [5.227, 3.415, 5.422], [1.577, 11.41, 5.978], [10.926, 6.768, 12.729], [10.101, 12.95, 9.466], [2.986, 11.268, 11.309], [2.441, 5.933, 13.912], [5.836, 0.613, 8.335], [9.158, 11.303, 4.318], [3.835, 5.443, 11.249], [12.229, 2.07, 4.975], [0.095, 5.206, 9.41], [7.913, 11.369, 0.53], [1.02, 9.176, 13.53], [12.09, 11.125, 6.888]]}}, "run_times": ["melt and quench on a learned NEP in LAMMPS, and an anneal on PET-MAD-S 1.6, 6 runs (98 to 102 atoms): 1,071 to 1,461 s each on 4 vCPUs (AMD EPYC).", "r²SCAN+rVV10 relaxation in VASP, 6 runs (98 to 102 atoms): 463 to 906 s each on 16 vCPUs (AMD EPYC, Intel Xeon).", "r²SCAN response to a field in VASP, 3 runs (98 to 102 atoms): 1,564 to 6,024 s each on 16 vCPUs (AMD EPYC, Intel Xeon).", "r²SCAN+rVV10 force constants in VASP, 3 runs (98 to 102 atoms): 571 to 802 s each on 16 vCPUs (AMD EPYC).", "r²SCAN+rVV10 elastic constants in VASP, 6 runs (98 to 102 atoms): 562 to 952 s each on 16 vCPUs (AMD EPYC, Intel Xeon).", "HSE06 levels in VASP, 4 runs (98 to 102 atoms): 126 to 1,479 s each on 16 vCPUs (AMD EPYC, Intel Xeon).", "r²SCAN optical spectrum in VASP, 4 runs (98 to 102 atoms): 394 to 680 s each on 16 vCPUs (AMD EPYC, Intel Xeon).", "r²SCAN response to a field in VASP, with no result: 67 s on 16 vCPUs (Intel Xeon)."]}